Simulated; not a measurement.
{"formula": "PbMgMn2F8", "space_group": "Cmmm", "property": "magnetic ground state among collinear orders", "method": {"name": "r²SCAN+U (U = 1.7 eV on Mn)", "program": "dft", "known_error": "On oxides and halides with a U in our tests, it told rightly whether a magnet has a net moment or is an antiferromagnet in 158 of 184, missed measured ordered moments by 0.3 μB on average, and gave an order to 10 of 11 that really have none. Its competing phases and elements may have used any of our builds. Put on one zero, their energies agreed within 0.13 meV per atom in nine of ten, but about one magnetic run in fifty ended in another state."}, "notes": ["The moments are spins alone, and a site's is that within a sphere whose radius is about 0.4 of its atom's shortest bond.", "The values with spin–orbit coupling rest on a further run, with no atom moved and the spins started along c. All the others leave it out.", "In our tests on five chlorides and bromides, the gap in r²SCAN with a U was up to 1.5 eV too narrow. We have tested no fluoride, whose gap may be several eV too narrow.", "With spin–orbit coupling a gap in r²SCAN+U is usually too narrow, so it needn't be nearer the real one than the gap without."], "caution": "Some of these results are doubtful; see the notes after them.", "values": {"magnetic_order": "antiferromagnetic", "kind_of_order_is_decided_in_this_method": true, "net_moment_μB_per_formula_unit": 0.0, "site_moments_μB": {"Mn": [4.24, -4.24]}, "with_spin_orbit": {"sizes_of_spin_moments_μB": {"Mn": 4.24}}, "without_it_on_the_same_k_points": {"sizes_of_spin_moments_μB": {"Mn": 4.24}}, "list_of_orders": [{"order": "the ground state's order (spins opposed in all of the Mn–Mn pairs at 3.18 Å, all at 3.67 Å and none at 4.97 Å)", "energy_meV_per_magnetic_atom": -4.7}, {"order": "spins opposed in all of the Mn–Mn pairs at 3.18 Å, all at 3.67 Å and half at 4.97 Å", "energy_meV_per_magnetic_atom": -4.7}, {"order": "spins opposed in all of the Mn–Mn pairs at 3.18 Å, all at 3.67 Å and all at 4.97 Å", "energy_meV_per_magnetic_atom": -4.4}, {"order": "spins opposed in none of the Mn–Mn pairs at 3.18 Å, all at 3.67 Å and half at 4.97 Å", "energy_meV_per_magnetic_atom": -3.6}, {"order": "parallel spins", "energy_meV_per_magnetic_atom": 0}]}, "structure": {"cell": {"a": 6.919, "b": 7.141, "c": 6.847}, "sites": [["Pb", "2a", 0, 0, 0], ["Mg", "2d", 0, 0, 0.5], ["Mn", "4l", 0, 0.5, 0.2678], ["F", "4i", 0, 0.3311, 0], ["F", "4j", 0, 0.2919, 0.5], ["F", "8o", 0.2, 0, 0.2925]], "relaxed_in": "r²SCAN+U (U = 1.7 eV on Mn)", "starting_structure": "a calculated one from the Alexandria database"}, "ground_state": {"method": "r²SCAN+U", "program": "dft", "energy_above_hull_meV_per_atom": 60}, "notes_on_the_results": {"notes": ["By their coarse meshes of k-points, the list's energies can be several meV off.", "Spins are opposed in all of the Mn–Mn pairs at 3.18 Å and in all at 3.67 Å. The spins form alternating (001) layers, 3.2 to 3.7 Å apart.", "This is the lowest state found from 12 collinear starts. The list's distances and energies, per Mn, are from rougher runs with fewer k-points, on the structure relaxed from parallel spins. With the full k-points, and relaxed only where that promised a gain, this state lies 4.6 meV per Mn below parallel spins. Relaxing this order promised next to no gain, so its structure is the one to which the parallel start relaxed. The list leaves out further states, from −3.5 up."]}}